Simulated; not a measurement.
{"formula": "Ta3VO8", "space_group": "Cm", "property": "magnetic moments under pressure", "method": {"name": "r²SCAN+U (U = 1 eV on V), from cells of slightly less and more volume with the shape and atoms relaxed, at 0 K", "program": "dft", "known_error": "In our tests of r²SCAN on three strongly magnetic metals, the net moment's fall with pressure was within 12% of the measured one in two of them, but three times too small in YFe₂, and in 29 crystals whose d ln m/d ln V was 1 or more, another meta-GGA found no magnetic order in half, and typically differed by a factor of two in the rest."}, "notes": ["The values leave out spin–orbit coupling.", "The remaining notes are on the crystal's structure and ground state.", "r²SCAN+U can choose the wrong magnetic order, or give one to a crystal that really has none."], "caution": "The crystal's structure or ground state is in some doubt; see the notes after the results.", "values": {"log_moment_slope_with_log_volume": 0.47, "hydrostatic_bulk_modulus_GPa": 141}, "structure": {"cell": {"a": 12.37, "b": 4.004, "c": 6.695, "beta": 106.72}, "sites": [["Ta", "2a", 0, 0, 0], ["Ta", "2a", 0.1054, 0, 0.5918], ["Ta", "2a", 0.3169, 0, 0.0196], ["V", "2a", 0.4146, 0, 0.6052], ["O", "2a", 0.0642, 0, 0.2916], ["O", "2a", 0.1494, 0, 0.9386], ["O", "2a", 0.2625, 0, 0.673], ["O", "2a", 0.3531, 0, 0.2974], ["O", "2a", 0.4785, 0, 0.9572], ["O", "2a", 0.586, 0, 0.5971], ["O", "2a", 0.8287, 0, 0.9802], ["O", "2a", 0.9556, 0, 0.669]], "relaxed_in": "r²SCAN+U (U = 1 eV on V)", "starting_structure": "a calculated one from the Alexandria database"}, "ground_state": {"method": "r²SCAN+U", "program": "dft", "energy_above_hull_meV_per_atom": 95, "magnetic_order": "antiferromagnetic"}, "notes_on_the_results": {"notes": ["With 2% less and more volume (steps of 0.02 in ln V), and the shape and atoms relaxed, in the same magnetic order, the pressure changes by +2.99 and −2.65 GPa, which is a bulk modulus of 141 GPa. Each 1% of volume changes a by 0.50%, b by 0.09% and c by 0.44%, and the angles too.", "The integral of the spin density's size, which is 0.25 μB per atom, changes by −0.90% when squeezed and by +0.97% when stretched, so d ln m/d ln V is 0.47.", "The remaining notes are on the crystal's structure and ground state.", "The crystal comes out as a metal with its U, which suits insulators: a U favours moments, and an order of charges or orbitals that would open a gap can be missed."]}, "run_times": {"this_property": ["r²SCAN+U relaxation in a fixed cell, 11 runs (24 atoms, 336 k-points, spin-polarised): from 3.5 min (4 steps) to 9.7 min (8 steps) on 16 vCPUs, summing to 65 min."]}}